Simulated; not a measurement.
{"formula": "MnInBr3", "space_group": "Pnma", "property": "altermagnetism and spin splitting", "method": {"name": "r²SCAN+U+rVV10 (U = 1.7 eV on Mn)", "program": "dft", "known_error": "Its classing of a given order agreed with a second analysis for all 137 antiferromagnets in our tests, and r²SCAN overstated the largest splitting by 40% in the one metal that we set against photoemission (Yang et al., arXiv:2405.12575)."}, "notes": ["These values belong to the calculated collinear order, which may well not be the real one, and another order would have others.", "A mean splitting is over a k-mesh with points where symmetry allows no splitting, which in our tests made it typically 5% too low, and can hide most of a small one.", "The remaining notes are on the crystal's structure and ground state.", "In our tests on five chlorides and bromides, the gap in r²SCAN with a U was up to 1.5 eV too narrow.", "r²SCAN+U+rVV10 can choose the wrong magnetic order, or give one to a crystal that really has none."], "caution": "Some of these results are doubtful; see the notes after them.", "structure": {"cell": {"a": 9.398, "b": 3.961, "c": 15.195}, "sites": [["Mn", "4c", 0.1626, 0.25, 0.0559], ["In", "4c", 0.4611, 0.25, 0.8245], ["Br", "4c", 0.0241, 0.25, 0.8967], ["Br", "4c", 0.1706, 0.25, 0.4965], ["Br", "4c", 0.2792, 0.25, 0.2118]], "relaxed_in": "r²SCAN+U+rVV10 (U = 1.7 eV on Mn)", "starting_structure": "a calculated one from the Materials Project"}, "values": {"is_altermagnet": true, "largest_spin_moment_within_a_sphere_μB": 4.52, "wave_type": "d", "mean_splitting_in_the_top_1_eV_of_filled_states_eV": 0.008, "mean_splitting_in_the_bottom_1_eV_of_empty_states_eV": 0.005, "largest_splitting_in_those_filled_states_eV": 0.094, "is_clearly_below_other_sorts_of_order": false, "best_other_order_less_best_altermagnet_meV_per_magnetic_atom": 0.2}, "ground_state": {"method": "r²SCAN+U+rVV10", "program": "dft", "energy_above_hull_meV_per_atom": 0, "magnetic_order": "antiferromagnetic"}, "notes_on_the_results": {"notes": ["In the calculated order, spins are parallel out to 6.89 Å, and opposed in all of the Mn–Mn pairs at 7.54 Å and in none at 7.92 Å. The real crystal's pattern can be another.", "It is an altermagnet, of d-wave type. No translation or inversion takes one spin's atoms to the other's, but a twofold screw rotation does. So the two spins' bands are split, with a sign that changes across two surfaces through Γ. Of the orders that were searched, the best that isn't an altermagnet lies within 0.5 meV per Mn of it, which is too close to rank. That compares the best order of each sort on the structure and k-points of the search's rougher runs, and so leaves out what each gains by relaxing. The two oppose about the same shares of the near pairs of spins, so a list of orders by those shares may show them as one. An order that alternates from cell to cell is no altermagnet. For each of the 7 distinct ways to double the cell, the one that is most like this order was also run, with no atom moved from this order's own relaxed structure. The lowest of those, which alternates across the (100) planes, lies within 0.5 meV per Mn of it, which is too close to rank. The energy that is given for the best other order counts the lowest of the doubled cells too.", "The splittings leave out spin–orbit coupling, and are between each band and the same band of the other spin at its k-point. The largest splitting found in the top 1 eV of the filled states is 0.094 eV, between −0.91 and −0.82 eV from the valence top, at a point near k = (0.17, 0.19, 0.25). Bands are paired in order of energy, which understates a splitting where they cross. Here k is in the reciprocal axes of the conventional cell."]}, "run_times": {"this_property": ["r²SCAN+U+rVV10 single point, 8 runs (spin-polarised): from 18 s (20 atoms, 48 k-points) to 42 s (40 atoms, 24 k-points) on 16 vCPUs (AMD EPYC), summing to 3.8 min."]}}